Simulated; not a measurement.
{"formula": "CsSO2F", "space_group": "Pnma", "property": "relaxed structure and formation energy", "method": {"name": "r²SCAN", "program": "dft", "known_error": "On oxides and halides in our tests, it missed measured formation enthalpies by 0.07 eV per atom and volumes by 1% on average. Its competing phases and elements may have used one too. Put on one zero, their energies agreed within 0.13 meV per atom in nine of ten, but about one magnetic run in fifty ended in another state."}, "notes": ["A learned potential took the relaxation's first steps, and DFT finished it. No distortion of lower symmetry was looked for, except any that an order of spins or orbitals brings, so the crystal may be unstable against one.", "The hull is built from a list of measured and predicted phases of these elements, in the same method. Most of those were relaxed by a learned potential and then loosely by DFT, which in a few left the potential's cell as it was.", "The gap in r²SCAN is typically 20 to 30% too narrow, by our tests."], "structure": {"cell": {"a": 7.868, "b": 6.734, "c": 7.96}, "sites": [["Cs", "4c", 0.1414, 0.25, 0.1112], ["S", "4c", 0.0648, 0.25, 0.6323], ["O", "8d", 0.0965, 0.0695, 0.7315], ["F", "4c", 0.2496, 0.25, 0.5076]], "relaxed_in": "r²SCAN", "before_relaxation": {"source": "a calculated one from the Materials Project", "space_group": "Pnma", "cell": {"a": 8.236, "b": 6.781, "c": 8.151}, "sites": [["Cs", "4c", 0.145, 0.25, 0.1164], ["S", "4c", 0.066, 0.25, 0.6372], ["O", "8d", 0.0965, 0.0693, 0.7345], ["F", "4c", 0.2454, 0.25, 0.5095]]}}, "values": {"formation_energy_eV_per_atom": -1.922, "energy_above_hull_meV_per_atom": 53, "cohesive_energy_eV_per_atom": 3.96, "band_gap_eV": 4.98, "gap_is_direct": false, "least_direct_gap_eV": 5.0, "density_g_per_cm3": 3.4, "volume_Å3_per_atom": 21.09, "magnetic_order": "none", "dimensions_of_bonding": 3, "is_polar": false, "nearest_neighbours_Å": {"S–O": 1.47, "S–F": 1.76, "Cs–O": 3.11}, "neighbours": {"Cs": "6 O (2 at 3.11, 2 at 3.13 and 2 at 3.28 Å), 4 F (1 at 3.22, 1 at 3.27 and 2 at 3.57 Å) and 2 S at 3.85 and 3.86 Å [3 more S at 4.09 to 4.19 Å]", "S": "2 O at 1.47 Å (111° apart), 1 F at 1.76 Å and 2 Cs at 3.85 and 3.86 Å", "O": "1 S at 1.47 Å and 3 Cs (1 at 3.11, 1 at 3.13 and 1 at 3.28 Å)", "F": "1 S at 1.76 Å and 4 Cs (1 at 3.22, 1 at 3.27 and 2 at 3.57 Å)"}, "lowest_mixture_of_other_formulas": [{"formula": "CsSO3F", "space_group": "P2_1/c", "share_of_atoms": 0.8, "formation_energy_eV_per_atom": -1.993, "structure_is_from": "the Materials Project"}, {"formula": "CsF", "space_group": "Fm-3m", "share_of_atoms": 0.133, "formation_energy_eV_per_atom": -2.856, "structure_is_from": "the Materials Project"}, {"formula": "S", "share_of_atoms": 0.067}], "energy_above_that_mixture_meV_per_atom": 53}, "notes_on_the_results": {"notes": ["The formation energy is relative to bcc Cs, orthorhombic S₈, O₂ molecules and F₂ molecules.", "Another structure of this formula, one from OQMD in space group P2_1/m, is level with the crystal, and its volume is about 6% larger.", "The relaxed crystal is itself among the listed phases, one from the Materials Project, and the Materials Project or the COD lists a sample in its space group.", "No moments survive from a start with parallel spins.", "The band gap is indirect, from Γ to a point near k = (0, 0.25, 0). At their nearest, the two edges' k-points lie 0.23 Å⁻¹ apart. The least direct gap lies at Γ. Here k is in the reciprocal axes of the conventional cell."]}, "run_times": {"relaxation_and_ground_state": ["r²SCAN single point, 2 runs (20 atoms): 24 s (96 k-points) and 35 s (24 k-points, spin-polarised) on 4 vCPUs (AMD EPYC).", "r²SCAN relaxation (20 atoms, 24 k-points, 6 steps): 11 s on 16 vCPUs (AMD EPYC).", "r²SCAN single point with band energies (20 atoms, 24 k-points, bands at 36 k-points): 12 s on 16 vCPUs (AMD EPYC).", "r²SCAN single point with band energies (20 atoms, 24 k-points, bands at 16 k-points): 15 s on 4 vCPUs (AMD EPYC).", "Together these used 11 vCPU-minutes."]}}